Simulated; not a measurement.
{"formula": "Cs3KCo2Br8", "space_group": "P-3m1", "property": "relaxed structure and formation energy", "method": {"name": "r²SCAN+U+rVV10 (U = 2.3 eV on Co)", "program": "dft", "known_error": "On oxides and halides with a U in our tests, it missed measured formation enthalpies by 0.03 eV per atom and volumes by 2% on average. Its competing phases and elements may have used any of our builds. Put on one zero, their energies agreed within 0.13 meV per atom in nine of ten, but about one magnetic run in fifty ended in another state."}, "notes": ["A learned potential took the relaxation's first steps, and DFT finished it. No distortion of lower symmetry was looked for, except any that an order of spins or orbitals brings, so the crystal may be unstable against one.", "The hull is built from a list of measured and predicted phases of these elements, in the same method. Most of those were relaxed by a learned potential and then loosely by DFT, which in a few left the potential's cell as it was.", "The energies of the metals with a U, and of O₂, F₂ and Cl₂, each have a shift that is fitted to measured formation enthalpies.", "A label such as Cs1 counts that element's sites, in the structure's order.", "The formation energy is relative to bcc Cs, bcc K, Co's fitted energy and solid Br₂.", "Our list of phases has no other structure of this formula, so none was compared.", "Its gap is called direct or indirect in the zone of the magnetic cell, which is twice as large as the crystal's primitive cell and folds its bands.", "In our tests on five chlorides and bromides, the gap in r²SCAN with a U was up to 1.5 eV too narrow.", "r²SCAN+U+rVV10 can choose the wrong magnetic order, or give one to a crystal that really has none."], "caution": "Some of these results are doubtful; see the notes after them.", "structure": {"cell": {"a": 7.79, "c": 10.057}, "sites": [["Cs", "1a", 0, 0, 0], ["Cs", "2d", "1/3", "2/3", 0.378], ["K", "1b", 0, 0, 0.5], ["Co", "2d", "1/3", "2/3", 0.8013], ["Br", "2d", "1/3", "2/3", 0.0361], ["Br", "6i", 0.1703, 0.8297, 0.7021]], "relaxed_in": "r²SCAN+U+rVV10 (U = 2.3 eV on Co)", "before_relaxation": {"source": "a calculated one from the Alexandria database", "space_group": "P-3m1", "cell": {"a": 8.082, "c": 10.27}, "sites": [["Cs", "1a", 0, 0, 0], ["Cs", "2d", "1/3", "2/3", 0.3594], ["K", "1b", 0, 0, 0.5], ["Co", "2d", "1/3", "2/3", 0.7871], ["Br", "2d", "1/3", "2/3", 0.016], ["Br", "6i", 0.1742, 0.8258, 0.6976]]}}, "values": {"formation_energy_eV_per_atom": -1.453, "energy_above_hull_meV_per_atom": 44, "band_gap_eV": 3.23, "gap_is_direct": true, "least_direct_gap_eV": 3.23, "density_g_per_cm3": 3.75, "volume_Å3_per_atom": 37.75, "magnetic_order": "antiferromagnetic", "kind_of_order_is_decided_in_this_method": true, "net_moment_μB_per_formula_unit": 0.0, "dimensions_of_bonding": 3, "is_polar": false, "nearest_neighbours_Å": {"Co–Br": 2.36, "K–Br": 3.07, "Cs–Br": 3.44}, "neighbours": {"Cs1": "12 Br (6 at 3.78 and 6 at 4.51 Å) [distorted CsBr₁₂ icosahedron]", "Cs2": "10 Br (1 at 3.44, 3 at 3.93 and 6 at 3.98 Å)", "K": "6 Br at 3.07 Å [KBr₆ octahedron, angles 81 to 99°]", "Co": "4 Br (1 at 2.36 and 3 at 2.42 Å) [CoBr₄ tetrahedron, angles 104 to 114°]", "Br1": "1 Co at 2.36 Å and 4 Cs (1 at 3.44 and 3 at 4.51 Å)", "Br2": "1 Co at 2.42 Å, 1 K at 3.07 Å and 4 Cs (1 at 3.78, 1 at 3.93 and 2 at 3.98 Å)"}, "lowest_mixture_of_other_formulas": [{"formula": "Cs2CoBr4", "space_group": "Pnma", "share_of_atoms": 0.5, "formation_energy_eV_per_atom": -1.516, "structure_is_from": "the Materials Project"}, {"formula": "CsKCoBr4", "space_group": "P2_1/m", "share_of_atoms": 0.5, "formation_energy_eV_per_atom": -1.476, "structure_is_from": "Alexandria"}], "energy_above_that_mixture_meV_per_atom": 44}, "notes_on_the_results": {"notes": ["The lowest orders that were compared lie within 1 meV per magnetic atom of each other, so in this method the crystal would order only below about 10 K, if at all, unless other pairs of spins couple more strongly.", "Occupations of the d shells' natural orbitals, out of 1 for each spin, with U = 2.3 eV on Co: Co, majority 1.00 × 5 and minority 0.99 × 2, 0.12, 0.11 × 2.", "The electrons with a U may settle in several states, and this is the lowest that a search found in this cell."]}, "run_times": {"relaxation_and_ground_state": ["The learned potential PET-OMat, first guess at the structure, which DFT may not use (14 atoms): 7 s on 4 vCPUs (AMD EPYC).", "r²SCAN+U+rVV10 single point, 7 runs (14 atoms): from 14 s (18 k-points, light settings) to 32 s (18 k-points, spin-polarised, light settings) on 4 vCPUs (Intel Xeon), summing to 2.9 min.", "r²SCAN+U+rVV10 single point, 9 runs (spin-polarised, light settings): from 6 s (28 atoms, 8 k-points) to 28 s (28 atoms, 24 k-points) on 16 vCPUs, summing to 2.5 min.", "r²SCAN+U+rVV10 search for the lowest filling of the orbitals, 2 runs (spin-polarised, light settings): 1.7 min (28 atoms, 4 k-points) and 2.6 min (14 atoms, 9 k-points) on 4 vCPUs (Intel Xeon).", "r²SCAN+U+rVV10 relaxation, 5 runs (spin-polarised): from 10 s (14 atoms, 18 k-points, 7 steps) to 76 s (28 atoms, 72 k-points, 2 steps) on 16 vCPUs, summing to 3.5 min.", "r²SCAN+U+rVV10 single point with band energies, 2 runs (28 atoms, 72 k-points, spin-polarised): 35 s (bands at 20 k-points) and 2.0 min (bands at 33 k-points) on 16 vCPUs.", "Together these used 2.8 vCPU-hours."]}}